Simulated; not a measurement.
{"formula": "CoTaNbO6", "space_group": "P4_2nm", "property": "relaxed structure and formation energy", "method": {"name": "r²SCAN+U (U = 2.3 eV on Co)", "program": "dft", "known_error": "On oxides and halides with a U in our tests, it missed measured formation enthalpies by 0.03 eV per atom and volumes by 1% on average. Its competing phases and elements may have used any of our builds. Put on one zero, their energies agreed within 0.13 meV per atom in nine of ten, but about one magnetic run in fifty ended in another state."}, "notes": ["A learned potential took the relaxation's first steps, and DFT finished it. No distortion of lower symmetry was looked for, except any that an order of spins or orbitals brings, so the crystal may be unstable against one.", "The values with spin–orbit coupling rest on a further run, with no atom moved and the spins started along c. All the others leave it out.", "The hull is built from a list of measured and predicted phases of these elements, in the same method. Most of those were relaxed by a learned potential and then loosely by DFT, which in a few left the potential's cell as it was.", "The energies of the metals with a U, and of O₂, F₂ and Cl₂, each have a shift that is fitted to measured formation enthalpies.", "A label such as O1 counts that element's sites, in the structure's order.", "Our list of phases has no other structure of this formula, so none was compared.", "Its gap is called direct or indirect in the zone of the magnetic cell, which is twice as large as the crystal's primitive cell and folds its bands.", "In our tests on oxides, the gap in r²SCAN with a U missed measured ones by 0.5 eV on average, and was about as often too wide as too narrow.", "r²SCAN+U can choose the wrong magnetic order, or give one to a crystal that really has none."], "caution": "Some of these results are doubtful; see the notes after them.", "structure": {"cell": {"a": 4.751, "c": 9.152}, "sites": [["Co", "2a", 0, 0, 0], ["Ta", "2a", 0, 0, 0.3314], ["Nb", "2a", 0, 0, 0.6694], ["O", "4c", 0.1889, 0.1889, 0.4997], ["O", "4c", 0.2042, 0.2042, 0.1765], ["O", "4c", 0.2047, 0.2047, 0.8236]], "relaxed_in": "r²SCAN+U (U = 2.3 eV on Co)", "before_relaxation": {"source": "a calculated one from the Alexandria database", "space_group": "P4_2nm", "cell": {"a": 4.815, "c": 9.205}, "sites": [["Co", "2a", 0, 0, 0], ["Ta", "2a", 0, 0, 0.3313], ["Nb", "2a", 0, 0, 0.6701], ["O", "4c", 0.1895, 0.1895, 0.4987], ["O", "4c", 0.2031, 0.2031, 0.1761], ["O", "4c", 0.2054, 0.2054, 0.8245]]}}, "values": {"formation_energy_eV_per_atom": -2.727, "energy_above_hull_meV_per_atom": 12, "band_gap_eV": 2.71, "gap_is_direct": false, "least_direct_gap_eV": 2.73, "density_g_per_cm3": 6.89, "volume_Å3_per_atom": 11.48, "magnetic_order": "antiferromagnetic", "kind_of_order_is_decided_in_this_method": true, "net_moment_μB_per_formula_unit": 0.0, "formation_energy_with_spin_orbit_eV_per_atom": -2.725, "band_gap_with_spin_orbit_eV": 2.69, "dimensions_of_bonding": 3, "is_polar": true, "nearest_neighbours_Å": {"Nb–O": 1.97, "Ta–O": 1.97, "Co–O": 2.09}, "neighbours": {"Co": "6 O (2 at 2.09 and 4 at 2.12 Å) [CoO₆ octahedron, angles 81 to 99°]", "Ta": "6 O (2 at 1.97, 2 at 1.99 and 2 at 2.00 Å) [TaO₆ octahedron, angles 79 to 96°]", "Nb": "6 O (2 at 1.97, 2 at 1.99 and 2 at 2.01 Å) [NbO₆ octahedron, angles 79 to 96°]", "O1": "1 Ta at 2.00 Å, 1 Nb at 2.01 Å and 1 Co at 2.09 Å", "O2": "1 Ta at 1.97 Å, 1 Nb at 1.99 Å and 1 Co at 2.12 Å", "O3": "1 Nb at 1.97 Å, 1 Ta at 1.99 Å and 1 Co at 2.12 Å"}, "shortest_distances_of_other_pairs_Å": {"Co–Nb": 3.03, "Co–Ta": 3.03, "Ta–Nb": 3.09}, "lowest_mixture_of_other_formulas": [{"formula": "CoNb2O6", "space_group": "Pbcn", "share_of_atoms": 0.5, "formation_energy_eV_per_atom": -2.664, "structure_is_from": "the Materials Project"}, {"formula": "CoTa2O6", "space_group": "P4_2/mnm", "share_of_atoms": 0.5, "formation_energy_eV_per_atom": -2.814}], "energy_above_that_mixture_meV_per_atom": 12}, "notes_on_the_results": {"notes": ["Through its 6 O, Co shares edges with 1 Ta and 1 Nb, and corners with 4 Ta and 4 Nb. Through its 6 O, Ta shares edges with 1 Co and 1 Nb, and corners with 4 Co and 4 Nb. Through its 6 O, Nb shares edges with 1 Co and 1 Ta, and corners with 4 Co and 4 Ta.", "The formation energy is relative to Co's fitted energy, bcc Ta, bcc Nb and O₂'s fitted energy.", "Occupations of the d shells' natural orbitals, out of 1 for each spin, with U = 2.3 eV on Co: Co, majority 1.00 × 2, 0.99 × 3 and minority 0.99, 0.98, 0.12, 0.11, 0.04.", "The electrons with a U may settle in several states, and this is the lowest that a search found in this cell."]}, "run_times": {"relaxation_and_ground_state": ["The learned potential PET-OMat, first guess at the structure, which DFT may not use (18 atoms): 11 s on 4 vCPUs (AMD EPYC).", "r²SCAN+U single point, 12 runs: from 12 s (18 atoms, 75 k-points, light settings) to 44 s (36 atoms, 32 k-points, spin-polarised, light settings) on 4 vCPUs (AMD EPYC), summing to 5.9 min.", "r²SCAN+U single point, 5 runs (36 atoms, spin-polarised): from 20 s (32 k-points, light settings) to 73 s (96 k-points) on 16 vCPUs (AMD EPYC), summing to 3.5 min.", "r²SCAN+U search for the lowest filling of the orbitals, 2 runs (spin-polarised, light settings): 30 s (36 atoms, 12 k-points) and 2.2 min (18 atoms, 18 k-points) on 4 vCPUs (AMD EPYC).", "r²SCAN+U relaxation (18 atoms, 75 k-points, spin-polarised, 7 steps): 23 s on 16 vCPUs (AMD EPYC).", "r²SCAN+U single point with band energies, 3 runs (36 atoms, spin-polarised): from 27 s (16 k-points, bands at 14 k-points) to 1.7 min (96 k-points, bands at 75 k-points) on 16 vCPUs (AMD EPYC), summing to 3.3 min.", "r²SCAN+U+SOC single point with band energies (36 atoms, 16 k-points, bands at 14 k-points): 6.5 min on 16 vCPUs (AMD EPYC).", "Together these used 4.2 vCPU-hours."]}}